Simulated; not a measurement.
{"formula": "Sc2FeAuC", "space_group": "P4/mmm", "property": "Bader charges", "method": {"name": "r²SCAN, with Bader's analysis of the density", "program": "our DFT code", "known_error": "In our tests on over 100 crystals, our DFT code's and VASP's mean charges of an element differed by 0.01 e in the median, and by about 0.3 e at most, in perchlorates, where our DFT code's match a calculation with all the electrons."}, "notes": ["A Bader charge is not an oxidation state: in a salt it's usually smaller, and in an alloy it also counts how the atoms share the space.", "Our own script averages the atoms' charges, and gives any maximum of the density on a bond between two like atoms of a non-metal or metalloid to those atoms.", "Electrons between the atoms, as in an electride, count as an atom's unless the density has a maximum there.", "The values leave out spin–orbit coupling.", "The remaining notes are on the crystal's structure and ground state.", "r²SCAN can give a metal moments that are too large, or that the real one lacks, and can choose the wrong order."], "structure": {"cell": {"a": 4.583, "c": 3.702}, "sites": [["Sc", "2e", 0, 0.5, 0.5], ["Fe", "1a", 0, 0, 0], ["Au", "1c", 0.5, 0.5, 0], ["C", "1b", 0, 0, 0.5]], "relaxed_in": "r²SCAN", "starting_structure": "a calculated one from the Open Quantum Materials Database"}, "values": {"mean_charges_e": {"Sc": 1.69, "Fe": 0.25, "Au": -1.74, "C": -1.89}, "mean_basin_volumes_Å3": {"Sc": 10.4, "Fe": 14.3, "Au": 29.2, "C": 13.4}}, "ground_state": {"method": "r²SCAN", "program": "our DFT code", "energy_above_hull_meV_per_atom": 0, "magnetic_order": "antiferromagnetic"}, "run_times": {"this_property": ["Our DFT code, r²SCAN single point with Bader charges (10 atoms, 576 k-points, spin-polarised): 25 s on 16 vCPUs (AMD EPYC)."]}}